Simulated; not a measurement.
{"formula": "Ba3PdAl10O20", "space_group": "C2/m", "property": "Seebeck coefficient against doping and temperature", "of": {"carriers": "holes"}, "method": {"name": "Boltzmann equation at a constant relaxation time, on r²SCAN's bands with spin–orbit coupling", "program": "The DFT code and BoltzTraP2 26.3.1", "known_error": "In our only tests with gaps over 1 eV in r²SCAN, on three oxides and TiCoSb, whose gaps reach 2.2 eV, it fell short of all 14 measured coefficients, typically by a third. Our checks add no k-points between the lines that a note describes, so a value can occasionally be off by several times what they show, above all where many bands cross near an edge, as in a supercell."}, "notes": ["Each mass is that of one parabolic band with as many holes and the same conductivity or Seebeck coefficient.", "While one sign of carrier conducts, the coefficient depends on how the relaxation time changes with energy, and not on its length. The second set of values has scattering in proportion to the density of states, which in doped crystals missed measurements by more, nearly always falling short, and sometimes had the wrong sign.", "The highest power factor is sought among the dopings of 10¹⁷ to 10²¹ per cm³ that give the coefficient the carriers' own sign, and leave the Fermi level within 0.5 eV of the gap.", "Doping only moves the Fermi level in the static crystal's bands, which is crude at 10²¹ per cm³. Phonon drag and polarons are left out, and whether the crystal can be so doped or so heated isn't calculated.", "The remaining notes are on the crystal's structure and ground state.", "In our tests on compounds of Rh, Ir, Pd, Pt or Au with oxygen or a halogen, the gap in r²SCAN was typically 30 to 50% narrower than HSE06's, which may itself be too wide."], "caution": "Some of these results are doubtful; see the notes after them.", "structure": {"cell": {"a": 15.597, "b": 11.328, "c": 5.031, "beta": 107.85}, "sites": [["Ba", "2a", 0, 0, 0], ["Ba", "4i", 0.2773, 0, 0.2553], ["Pd", "2b", 0, 0.5, 0], ["Al", "4h", 0, 0.3651, 0.5], ["Al", "8j", 0.1357, 0.287, 0.1647], ["Al", "8j", 0.147, 0.14, 0.6605], ["O", "4i", 0.1066, 0, 0.5331], ["O", "4i", 0.436, 0, 0.5967], ["O", "8j", 0.0702, 0.3753, 0.8817], ["O", "8j", 0.0855, 0.2553, 0.4344], ["O", "8j", 0.138, 0.1518, 0.999], ["O", "8j", 0.2387, 0.3563, 0.3085]], "relaxed_in": "r²SCAN", "starting_structure": "a guess, made by putting other elements into another crystal's structure, and relaxing or resizing it with learned potentials"}, "values": {"net_doping_per_cm3": [1e+18, 1e+19, 1e+20, 1e+21], "seebeck_coefficient_microvolt_per_K": {"300 K": [680, 482, 282, 70], "600 K": [712, 514, 314, 101], "900 K": [727, 528, 329, 116]}, "seebeck_coefficient_with_scattering_by_density_of_states_microvolt_per_K": {"300 K": [719, 520, 321, 103], "600 K": [750, 551, 351, 132], "900 K": [755, 556, 356, 136]}, "seebeck_coefficient_by_axis_microvolt_per_K": {"best conducting": {"300 K": [684, 485, 285, 71], "600 K": [714, 515, 315, 102], "900 K": [728, 529, 329, 116]}, "second": {"300 K": [608, 409, 208, 3], "600 K": [649, 450, 251, 55], "900 K": [701, 502, 306, 148]}, "third": {"300 K": [608, 409, 208, 3], "600 K": [649, 450, 250, 55], "900 K": [713, 515, 319, 180]}}, "conductivity_over_relaxation_time_1e18_per_ohm_m_s": {"300 K": [0.0069, 0.069, 0.69, 6.7], "600 K": [0.0067, 0.067, 0.67, 6.5], "900 K": [0.0064, 0.064, 0.64, 6.0]}, "conductivity_over_relaxation_time_by_axis_1e18_per_ohm_m_s": {"best conducting": {"300 K": [0.02, 0.2, 2.0, 20], "600 K": [0.02, 0.2, 2.0, 19], "900 K": [0.019, 0.19, 1.9, 18]}, "second": {"300 K": [0.00051, 0.0051, 0.046, 0.17], "600 K": [0.00028, 0.0028, 0.027, 0.15], "900 K": [0.00021, 0.0021, 0.021, 0.15]}, "third": {"300 K": [0.0003, 0.003, 0.027, 0.1], "600 K": [0.00016, 0.0016, 0.015, 0.086], "900 K": [0.00013, 0.0013, 0.012, 0.091]}}, "fermi_level_below_the_valence_band_top_eV": {"300 K": [-0.15, -0.09, -0.03, 0.07], "600 K": [-0.34, -0.22, -0.1, 0.07], "900 K": [-0.53, -0.35, -0.17, 0.06]}, "conductivity_mass_in_electron_masses": {"300 K": [4.1, 4.1, 4.1, 4.2], "600 K": [4.2, 4.2, 4.2, 4.4], "900 K": [4.4, 4.4, 4.4, 4.7]}, "seebeck_mass_in_electron_masses": {"300 K": [4.3, 4.2, 4.1, 2.4], "600 K": [2.7, 2.7, 2.6, 1.8], "900 K": [2.0, 2.0, 2.0, 1.4]}, "highest_power_factor_over_relaxation_time_1e10_W_per_m_K2_s": {"300 K": 6.9, "600 K": 9.5, "900 K": 11}, "doping_at_that_power_factor_per_cm3": {"300 K": 3e+20, "600 K": 4e+20, "900 K": 5e+20}, "seebeck_coefficient_at_that_power_factor_microvolt_per_K": {"300 K": 186, "600 K": 187, "900 K": 191}, "gap_of_these_bands_eV": 2.55}, "ground_state": {"method": "r²SCAN", "program": "dft", "energy_above_hull_meV_per_atom": 0, "magnetic_order": "none"}, "notes_on_the_results": {"notes": ["The bands have a gap of 2.55 eV, against a gap of 2.54 eV without spin–orbit coupling.", "Within 0.3 eV of their top, the valence bands have maxima at the zone-boundary point k = (0, 0, 0.5) (one valley). Here k is in the reciprocal axes of the conventional cell. Valleys with a barrier of under 15 meV between them count as one. Where two bands cross, the interpolation can make the crossing look like a valley.", "The sums count the calculated bands' states within 1.2 eV of the band edges, with BoltzTraP2's limit on the Fermi function's argument (fd._FD_XMAX) set to 60. For the second set, our script finds the mean squared velocity at each energy in bins of 0.005 meV, on up to eight randomly shifted k-meshes.", "BoltzTraP2 interpolated the bands from 605 k-points that symmetry leaves distinct, and misses further points near the edges by about 1 meV. The crystal's lattice planes lie up to 9.0 Å apart, so each k-point near a band edge was put on a line of 16 across the zone, at right angles to those planes. As a check, the sums were repeated with lines of half as many, with other random shifts. That changes the given tables of Seebeck coefficients and conductivities by 1% or less, with a coefficient's size taken as at least 86 μV/K and at most 500.", "The values without an axis are for grains of all orientations side by side. In so low a symmetry the axes are the conductivity's principal ones, which are found anew at each doping and temperature. It can conduct under 5% as well along the second and along the third as it does at best, so the coefficient there is of little use."]}, "run_times": {"this_property": ["r²SCAN+SOC single point with band energies, 2 runs (34 atoms, 24 k-points): 59 s (bands at 34 k-points) and 63 s (bands at 100 k-points) on 16 vCPUs.", "r²SCAN+SOC single point with band energies, 3 runs (34 atoms, 24 k-points, bands at 171 k-points): 4.9 to 6.5 min each on 16 vCPUs (Intel Xeon), summing to 18 min.", "BoltzTraP2, band interpolation and Boltzmann transport, 2 runs (34 atoms, 12 bands): 13 s (245 irreducible k-points) and 15 s (605 irreducible k-points) on 4 vCPUs (AMD EPYC).", "BoltzTraP2, band interpolation and search for valleys (34 atoms, 12 bands, 98 irreducible k-points): 2 s on 4 vCPUs (AMD EPYC).", "Together these used 5.3 vCPU-hours."]}}